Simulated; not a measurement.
{"formula": "Bi2Si3O9", "space_group": "P6_3/m", "property": "elastic stiffness", "method": {"name": "r²SCAN, from the stresses under strains of about 1% with the atoms relaxed, at 0 K", "program": "dft", "known_error": "In our tests of r²SCAN on semiconductors and insulators without moments, the bulk modulus was typically 6% from the measured one (167 crystals), and the shear modulus 4%, mostly too high (57)."}, "notes": ["The constants are the independent ones, in Voigt's notation, with x along a and y in the plane of a and b.", "The first three moduli are a polycrystal's, as Hill's means of Reuss's and Voigt's bounds, and they give the sound speeds and the Debye temperature. The hydrostatic bulk modulus is a single crystal's, in the limit of zero pressure. The minimum conductivity is Cahill's estimate of what vibrations alone would carry in the same solid fully disordered, at high temperature, and isn't the crystal's.", "An elastically stable crystal can still have unstable vibrations.", "The values leave out spin–orbit coupling.", "The remaining notes are on the crystal's structure and ground state.", "With spin–orbit coupling a gap in r²SCAN is usually too narrow, so it needn't be nearer the real one than the gap without."], "values": {"bulk_modulus_GPa": 58.2, "shear_modulus_GPa": 46.0, "young_modulus_GPa": 109, "poisson_ratio": 0.19, "elastically_stable": true, "elastic_constants_GPa": {"C11": 139, "C12": 19.0, "C13": 33.4, "C33": 83.6, "C44": 43.1}, "density_g_per_cm3": 5.56, "hydrostatic_bulk_modulus_GPa": 57.3, "bulk_modulus_bounds_GPa": [57.3, 59.2], "shear_modulus_bounds_GPa": [44.6, 47.5], "universal_anisotropy_index": 0.37, "bulk_over_shear_modulus": 1.26, "young_moduli_along_x_y_z_GPa": [125, 125, 69.4], "linear_compressibilities_along_x_y_z_per_TPa": [4.59, 4.59, 8.3], "longitudinal_sound_speed_km_per_s": 4.64, "transverse_sound_speed_km_per_s": 2.88, "mean_sound_speed_km_per_s": 3.17, "debye_temperature_K": 394, "minimum_lattice_thermal_conductivity_W_per_m_K": 1.0}, "structure": {"cell": {"a": 6.844, "c": 9.509}, "sites": [["Bi", "4f", "1/3", "2/3", 0.0253], ["Si", "6h", 0.2793, 0.0653, 0.25], ["O", "6h", 0.0565, 0.8102, 0.25], ["O", "12i", 0.0787, 0.6632, 0.6086]], "relaxed_in": "r²SCAN", "starting_structure": "a calculated one from the Materials Project"}, "ground_state": {"method": "r²SCAN", "program": "dft", "energy_above_hull_meV_per_atom": 3, "magnetic_order": "none"}, "notes_on_the_results": {"notes": ["The remaining notes are on the crystal's structure and ground state.", "Without spin–orbit coupling, a wide gap in r²SCAN of an oxide of Bi is typically within about 10% of the measured edge of absorption."]}, "run_times": {"this_property": ["r²SCAN relaxation in a fixed cell for the elastic constants, 5 runs (28 atoms, 75 k-points): from 10 s (1 step) to 98 s (6 steps) on 16 vCPUs, summing to 3.7 min."]}}